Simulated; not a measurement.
{"formula": "Bi2PdZrO6", "space_group": "C2", "property": "point defect", "of": {"defect": "interstitial O"}, "method": {"name": "HSE06 supercell at one k-point, with the atoms held where r²SCAN left them after a search in PBEsol, and corrected for its size", "program": "VASP 6.6.1, with our DFT code for the band gap and the permittivities, and pydefect 0.10.1 for the correction", "known_error": "This sort of defect wasn't checked systematically, but donors' levels deeper than 0.1 eV were 0.3 eV from measured ones on average, and anion vacancies' 0.5 eV; it binds localised holes less deeply than our study in r²SCAN, by up to 2 eV in the widest gaps."}, "notes": ["Charges from 0 to −2 were calculated, in a supercell of 60 atoms whose images lie 10.0 Å apart. There, at one mean-value k-point, away from Γ, VASP relaxed nine defect structures with PBEsol, and then, with r²SCAN, the best at each charge that the defect held. A relaxation stops, often at its first step in the second functional, once it is predicted to gain under 4 meV more in the first or 8 meV in the second, and that gain is counted. One that runs out of steps may have up to 50 meV left. The size correction (after Kumagai and Oba) uses a static permittivity of 28 to 106 by axis.", "Each charge's spin was chosen at a k-point that splits degenerate levels, and in PBEsol unless another came close there, so a higher one may be the true one. Only its likeliest places were calculated, so a lower one may have been missed. Only the nearest neighbours are listed, so longer bonds may be left out.", "In such a compound of Bi and Pd, HSE06's gap may be too wide as well as too narrow, and the levels' depths err with it.", "The remaining notes are on the crystal's structure and ground state.", "In our tests on compounds of Rh, Ir, Pd, Pt or Au with oxygen or a halogen, the gap in r²SCAN was typically 30 to 50% narrower than HSE06's, which may itself be too wide."], "caution": "Some of these results are doubtful; see the notes after them.", "values": {"host_band_gap_eV": 2.62, "stable_charges": [0, -1, -2], "further_charges_may_be_stable": true, "transition_levels": [{"charges": "0/-1", "above_valence_band_eV": 0.5, "below_conduction_band_eV": 2.12}, {"charges": "-1/-2", "above_valence_band_eV": 0.8, "below_conduction_band_eV": 1.82}]}, "structure": {"cell": {"a": 10.788, "b": 5.558, "c": 5.013, "beta": 109.64}, "sites": [["Bi", "4c", 0.2418, 0, 0.7317], ["Pd", "2a", 0, 0.9525, 0], ["Zr", "2b", 0, 0.4407, 0.5], ["O", "4c", 0.0864, 0.6979, 0.3004], ["O", "4c", 0.0894, 0.1953, 0.3003], ["O", "4c", 0.181, 0.3901, 0.813]], "relaxed_in": "r²SCAN", "starting_structure": "a calculated one from the Alexandria database"}, "ground_state": {"method": "r²SCAN", "program": "our DFT code", "energy_above_hull_meV_per_atom": 109, "magnetic_order": "none"}, "notes_on_the_results": {"notes": ["VASP then ran HSE06 on three of the defect's structures and on the perfect cell, with the atoms held. Those are the states that were stable in r²SCAN or might become so, and the hybrid hasn't tested any other charge. The valence-band top is the perfect cell's highest level, moved by r²SCAN's step from its k-point to the true top, and the gap of 2.6 eV is HSE06's by our DFT code. These values leave out spin–orbit coupling, which narrows the ground state's gap by 0.09 eV.", "As the Fermi level rises through the gap, the defect's charge goes from 0 to −1, then −2. (0/−1) lies 0.50 eV above the valence-band top and 2.12 eV below the conduction-band bottom. (−1/−2) lies 0.80 eV above the valence-band top and 1.82 eV below the conduction-band bottom. No positive state was found to be stable in the gap.", "Counting from the valence-band top, the study from r²SCAN's energies, in the same gap, has (0/−1) unsettled at 0.32 eV; (−1/−2) at 0.67 eV. That study's energy at a charge of −1 isn't plain r²SCAN's, whose self-interaction tends to spread a carrier. The trapped hole's energy is taken from its orbital, as calculated in the same structure without that carrier.", "At a charge of −2, it has 1 Zr at 2.10 Å, 2 Bi at 2.18 Å, 2 O at 2.44 to 2.48 Å and 1 Pd at 2.48 Å. At a charge of −1, with one unpaired electron and 83% of the atoms' spin on one Pd and one O, it has 1 Zr at 2.16 Å, 1 Pd at 2.18 Å, 2 Bi at 2.23 to 2.26 Å and 4 O at 2.40 to 2.63 Å. At a charge of 0, it has 1 O at 1.49 Å, and one O atom has moved 0.8 Å away from it.", "At a charge of 0, HSE06 leaves a force of 1.5 eV/Å, net of any in the perfect cell, on an atom, so that state might gain up to some tenths of an eV by relaxing. With self-interaction taken out, the study in r²SCAN traps a hole 0.67 eV from the valence-band top, at a charge of −1. Methods can differ by half an eV or more on such a carrier, even on one structure.", "No run was made at a positive charge, since the search stops where PBEsol shows no level of the defect's own for more holes, so such a state isn't ruled out."]}, "run_times": {"this_property": ["Our DFT code, r²SCAN single point (10 atoms, 72 k-points): 8 s on 4 vCPUs (Intel Xeon).", "Our DFT code, HSE06 single point with band energies (10 atoms, 135 k-points, bands at 6 k-points): 1.9 min on 16 vCPUs (AMD EPYC).", "Our DFT code, r²SCAN single point with band energies (10 atoms, 135 k-points, bands at 4 k-points): 17 s on 4 vCPUs (Intel Xeon).", "Our DFT code, r²SCAN DFPT Γ-point phonons, permittivity and Born charges with their ground state (10 atoms, 120 k-points, further k-points of its own for the field's response): 79 s on 16 vCPUs (AMD EPYC).", "Our DFT code, r²SCAN DFPT Γ-point phonons with their ground state (10 atoms, 480 k-points): 2.1 min on 16 vCPUs (Intel Xeon).", "pydefect, finite-size charge corrections, 16 runs: 2 to 4 s each on 4 vCPUs (AMD EPYC), summing to 47 s.", "Its runs, timed or not, include those on the perfect crystal, and the semilocal search for the defect's structures."]}}